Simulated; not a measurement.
{"formula": "CaFe4Sb12", "space_group": "Im-3", "property": "relaxed structure and ground state", "method": {"name": "MS2", "program": "VASP 6.6.1", "in_general": "The crystal is relaxed with density functional theory in VASP, a plane-wave PAW code, using MS2, a meta-GGA functional, with spin. DFT starts from a learned potential's guess (PET-MAD or PET-OMat) where that lies near the starting structure, and from the starting structure too where the guess goes far. A few collinear magnetic orders are tried wherever a moment survives, and the relaxation keeps the starting symmetry unless such an order lowers it. All this is at 0 K, for perfectly ordered crystals, without zero-point energy, spin–orbit coupling, a Hubbard U or long-range dispersion forces. VASP gives the energies, forces and stresses, and our own optimiser moves the atoms and the cell, with the stress corrected for the finite cutoff. In our tests, runs on one structure settled in states up to 0.17 eV per atom apart, and volumes were up to 8% too small.", "caveats": ["In our tests on magnetic metals, MS2's runs in VASP on one structure settled in states up to 0.17 eV per atom apart."]}, "caution": "Some of these results are doubtful; see the notes after them.", "values": {"volume_Å3_per_atom": 22.35, "density_g_per_cm3": 7.54, "formation_energy_eV_per_atom": -0.186, "band_gap_eV": 0.0, "magnetic_order": "ferromagnetic", "net_spin_moment_μB_per_formula_unit": 1.99, "largest_atomic_spin_moment_μB": 0.85}, "structure": {"cell": {"a": 9.125}, "sites": [["Ca", "2a", 0, 0, 0], ["Fe", "8c", 0.25, 0.25, 0.25], ["Sb", "24g", 0, 0.1608, 0.3362]], "relaxed_in": "MS2", "starting_structure": "a calculated one from the Materials Project", "before_relaxation": {"space_group": "Im-3", "cell": {"a": 9.159}, "sites": [["Ca", "2a", 0, 0, 0], ["Fe", "8c", 0.25, 0.25, 0.25], ["Sb", "24g", 0, 0.1606, 0.3349]]}}, "notes_on_the_results": {"notes": ["Relaxed CaFe₄Sb₁₂: space group Im-3, 17 atoms in the primitive cell, 22.35 Å³ per atom, 7.54 g/cm³", "Neighbours: Ca has 12 Sb at 3.40 Å [distorted icosahedron]. Fe has 6 Sb at 2.55 Å [octahedron, angles 85 to 95°]. Sb has 2 Fe at 2.55 Å (127° apart), 2 Sb at 2.93 and 2.99 Å and 1 Ca at 3.40 Å. The shortest Ca–Fe distance is 3.95 Å.", "Formation energy: −0.186 eV per atom, from fcc Ca (space group Fm-3m), ferromagnetic bcc Fe (space group Im-3m) and rhombohedral Sb (space group R-3m).", "Magnetism: undecided, since the lowest states are too close to rank with confidence. One has opposed spins and no net moment, and the results here are for another, which is ferromagnetic, with a net moment of 1.99 μB per formula unit (μ₀M = 0.061 T). The moments within atomic spheres, whose radii are about 0.4 of each atom's shortest bond and so grow with it, are Ca −0.07; Fe 0.85 and −0.13 μB.", "This is the lowest state found from 12 collinear starts. On the structure relaxed from parallel spins, rougher runs with fewer k-points give the states these energies in meV per magnetic atom, by the share of Fe–Fe pairs that are opposed: parallel, 0; all at 4.56 Å and none at 6.45 Å (0.8 μB on Fe), +2.6; half at 4.56 Å and half at 6.45 Å (0.8 μB on Fe), +13.2; 1/6 at 4.56 Å and 1/3 at 6.45 Å, +15.8. With the full k-points, and relaxed only where that promised a gain, the best other state lies 3.1 meV per magnetic atom higher. The list leaves out further states, from +19.5 up. The atoms that count as magnetic here are 3/4 of the Fe.", "This order strains the crystal by up to 0.2% and shifts atoms by up to 0.02 Å, which is averaged out in the structure above.", "Band gap (MS2): none, so it is a metal. The density of states at the Fermi level, averaged over about 0.1 eV, is 0.26 per eV per atom. Its spin polarisation is 100%, in favour of the minority spin. It is on the verge of being a half-metal, and isn't counted as one: the majority spin has a gap of 0.25 eV, with the Fermi level within 0.05 eV of its lower edge."]}, "run_times": {"this_calculation": ["VASP, MS2 single point, 2 runs (17 atoms, light settings): 14 min (4×4×4 k-mesh) and 15 min (3×3×3 k-mesh, spin-polarised) on 4 vCPUs.", "VASP, MS2 single point, 15 runs (spin-polarised): from 11 min (17 atoms, 4×4×4 k-mesh, light settings) to 4.2 h (68 atoms, 16 k-points, light settings) on 16 vCPUs, summing to 14 h.", "The learned potential PET-OMat, finite-difference Hessian to precondition DFT's relaxation, 2 runs (17 atoms): 6 to 12 s each on 4 vCPUs (AMD EPYC).", "VASP, MS2 relaxation (17 atoms, 4×4×4 k-mesh, spin-polarised, 3 steps): 35 min on 16 vCPUs (AMD EPYC).", "VASP, MS2 relaxation (17 atoms, 4×4×4 k-mesh, spin-polarised, 4 steps): 47 min on 32 vCPUs (Intel Xeon).", "VASP, MS2 single point with band energies (17 atoms, 108 k-points, bands at 126 k-points, spin-polarised): 1.9 h on 32 vCPUs (Intel Xeon).", "Together these used 327 vCPU-hours."]}}